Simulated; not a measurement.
{"what": "The least recoil energy that knocks O off a surface, as in sputtering and in the ion step of plasma atomic layer etching", "surface": "bare Cu₂O(111)", "kick": "It's given to the O atom, along the outward normal.", "series": "Other records change the material, its ending, the modifier, its coverage, the kicked atoms or the angle.", "method": "Born–Oppenheimer molecular dynamics in plane-wave PAW DFT, with r²SCAN in VASP, a cutoff of 400 eV and no dipole correction. It has Γ alone, Gaussian smearing of 0.08 eV, whose free energy it follows, and the PAW files Cu and O.", "search": "The kicked atoms are given one common velocity, and the rest start still, at 0 K. Velocity Verlet moves them on VASP's forces, with no thermostat and a time step that keeps each move under about 0.1 Å. As bonds stretch, the electrons are solved again from spin-polarised starts, and a lower state is taken. A trial near the threshold then goes back to about where that state became the lower. The energy that it still gains is added to the outward motion of the kicked atoms and their ligands. A trial ends once the leading atom has turned back, or has come clear, with whatever it carries, by 2.5 Å more than the covalent radii's sum and at least 4 Å, or by 0.8 Å less once it's over the whole slab and pulled by under 0.2 eV/Å. One that does neither in 1.6 ps or 700 steps, or that nears the slab's next image, counts as not leaving. One that is clear counts as leaving if it has energy to spare. That is its kinetic energy along the normal, less the binding that remains and the numerical drift of the total energy, of which a hot molecule, or one with atoms that weren't kicked, is charged only its rise's share. The binding comes from the slab and the fragment calculated apart, each neutral and as it stands. Kicks are tried until one that takes it off and one that doesn't lie within 6%. That assumes that a stronger kick never does less, which can fail where the atom runs into others or can take them with it. Where that seemed likely, a weaker kick was tried too.", "limits": "This is one site and one direction, and counts only the first flight. What leaves is taken to be neutral, and the electrons stay in their lowest state that was found. Their total spin is free to change, which a real flight may be too quick for, and would then cost more. There are no vibrations, which would spread the threshold, and no spin–orbit coupling, which would lower it for a heavy open-shell atom. It isn't the ion energy at which sputtering begins, since an ion passes on only part of its energy, and that has to be turned outwards.", "check_against_measurements": "Three thresholds in r²SCAN were checked against electron-beam damage. A threshold's largest part is the energy to free an atom, which was checked by 24 elements' cohesive energies, without zero-point or spin–orbit terms. In r²SCAN those are a mean of 0.36 eV (6%) off, and the differences between elements 0.51 eV (25%), of which 94% have the right sign. The three thresholds meet the marks that were set beforehand, and those differences miss theirs, of 20%. Neither check has a surface of this sort, so it's unchecked.", "slab": "Cu₆₄O₃₂, over 124 Å². The slab was cut from the bulk crystal, with 4 trilayers, of which the lowest 2 are held. Its back is bare and relaxed. This is the stoichiometric face, whose singly bonded Cu have sunk sideways, 1.6 Å from their sites, and move easily. A face without them may be more stable, and wasn't tried. Its lattice is r²SCAN+rVV10's, from our DFT code. Its free atoms were relaxed in r²SCAN in VASP, to a largest force of 0.04 eV/Å.", "threshold_in_r²SCAN": {"eV": 7.26, "between_eV": [7.067, 7.456], "found": "as the middle of those two kicks, to within 2.7%", "the_O_leaves_just_above_it_as": "O", "ratio_to_the_frozen_removal_energy": 1.08}, "the_kicked_atoms": {"about": "In r²SCAN, before the kick. Bonds are judged by distance, up to 1.25 times the covalent radii's sum, but none is counted between a compound's cations, and only one for an H on a non-metal. Bader's charges scatter by about 0.1 e between like atoms.", "kicked_mass_Da": 16.0, "depth_of_the_O_under_the_highest_atom_Å": 1.14, "bonds_to_the_rest_Å": {"O–Cu": [1.84, 1.85, 1.85, 1.88]}, "Bader_charges_e": {"the_kicked_O": -1.09, "mean_of_the_atoms_that_hold_it": {"Cu": 0.58}}, "the_slab's_gap_on_these_k_points_eV": 0.89}, "frozen_removal_energy": {"about": "The energy to take the kicked atoms far away with every atom frozen, theirs and the slab's, as single points on the r²SCAN structure. The slab and the free atoms are each neutral, and each the lowest that a few starting spins led to. The other methods start from r²SCAN's electronic states, and only rVV10 has long-range dispersion. Nothing relaxes, so it's more than a desorption energy.", "eV": {"r²SCAN": 6.71, "r²SCAN+rVV10": 6.83, "PBEsol": 7.13, "RPBE": 5.68, "HSE06": 6.34}, "the_methods": "agree that it costs energy", "spread_eV": 1.45, "spread_%_of_r²SCAN's": 21.5, "moments_in_r²SCAN_μB": {"free O": 2, "the slab that is left": 0.0}}, "trials_in_r²SCAN": [{"kick_eV": 7.067, "outcome": "the O turned back", "after_fs": 128, "steps_calculated": 63, "highest_rise_Å": 3.59, "gained_by_changes_of_spin_state_eV": 0.04, "drift_of_the_total_energy_%_of_the_kick": 1.0}, {"kick_eV": 7.456, "outcome": "O leaves", "after_fs": 99, "steps_calculated": 55, "highest_rise_Å": 4.28, "kinetic_energy_along_the_normal_eV": 0.38, "binding_that_remains_eV": 0.13, "spare_eV": 0.1, "gained_by_changes_of_spin_state_eV": 0.05, "drift_of_the_total_energy_%_of_the_kick": 2.0}, {"kick_eV": 9.7, "outcome": "O leaves", "after_fs": 50, "steps_calculated": 47, "highest_rise_Å": 3.93, "kinetic_energy_along_the_normal_eV": 2.88, "binding_that_remains_eV": 0.12, "spare_eV": 2.65, "gained_by_changes_of_spin_state_eV": 0.08, "drift_of_the_total_energy_%_of_the_kick": 1.1}], "the_slowest_flight_that_left": {"about": "In r²SCAN, after the kick of 7.456 eV. The rise, the kinetic energy and the pull are along the normal, for the centre of mass of the kicked atoms with any ligands that hung on them, less any that have broken away. Their moment is that within the PAW spheres, which hold only part of it.", "columns": ["fs", "rise_Å", "kinetic_energy_eV", "the_cell's_potential_energy_eV", "pull_back_eV_per_Å", "moment_μB"], "rows": [[5.78, 0.54, 6.82, 0.65, 1.2, 0.0], [11.86, 1.08, 6.08, 1.37, 2.03, 0.0], [17.33, 1.52, 4.79, 2.6, 3.69, 0.0], [25.28, 2.05, 2.65, 4.51, 3.75, 0.26], [36.19, 2.57, 1.45, 5.42, 1.58, 1.17], [48.06, 3.01, 0.9, 5.65, 0.95, 1.31], [65.62, 3.52, 0.55, 5.8, 0.47, 1.4], [86.62, 4.02, 0.42, 6.1, 0.14, 1.41]], "hardest_pull_eV_per_Å": 4.33, "at_a_rise_of_Å": 1.96, "as_O_comes_clear": {"angle_from_the_normal_deg": 5, "kinetic_energy_of_its_sideways_motion_eV": 0.0, "kinetic_energy_of_the_slab_eV": 0.87, "largest_move_of_an_atom_of_the_slab_Å": 0.57}}, "least_energy_of_a_particle_that_could_give_the_kick": {"about": "By the kinematics of one elastic head-on collision, from the r²SCAN threshold. They hold only for one direct hit from behind the atom, as by an electron that has crossed a thin foil, and aren't thresholds for a plasma's ions.", "an_ion_eV": {"He": 11.3, "Ne": 7.36, "Ar": 8.89, "Kr": 13.5, "Xe": 18.7}, "an_electron_keV": 50.5}, "tests_of_the_method": {"The frozen removal energy in r²SCAN on a shifted 2×2 mesh": {"eV": 6.68, "difference_eV": -0.03, "difference_%": -0.4}}, "structure": {"about": "In Å, with atoms counted from 0.", "cell": [[11.965, 0.0, 0.0], [-5.982, 10.362, 0.0], [0.0, 0.0, 22.6]], "symbols": ["O", "O", "O", "O", "Cu", "Cu", "Cu", "Cu", "Cu", "Cu", "Cu", "Cu", "Cu", "Cu", "Cu", "Cu", "Cu", "Cu", "Cu", "Cu", "O", "O", "O", "O", "O", "O", "O", "O", "Cu", "Cu", "Cu", "Cu", "Cu", "Cu", "Cu", "Cu", "Cu", "Cu", "Cu", "Cu", "Cu", "Cu", "Cu", "Cu", "O", "O", "O", "O", "O", "O", "O", "O", "Cu", "Cu", "Cu", "Cu", "Cu", "Cu", "Cu", "Cu", "Cu", "Cu", "Cu", "Cu", "Cu", "Cu", "Cu", "Cu", "O", "O", "O", "O", "O", "O", "O", "O", "Cu", "Cu", "Cu", "Cu", "Cu", "Cu", "Cu", "Cu", "Cu", "Cu", "Cu", "Cu", "Cu", "Cu", "Cu", "Cu", "O", "O", "O", "O"], "positions": [[3.5, 1.739, 2.0], [0.509, 6.92, 2.0], [9.482, 1.739, 2.0], [6.491, 6.92, 2.0], [-5.002, 9.865, 3.224], [-2.011, 4.684, 3.224], [0.98, 9.865, 3.224], [3.971, 4.684, 3.224], [2.124, 2.662, 2.716], [-0.867, 7.843, 2.716], [8.107, 2.662, 2.716], [5.116, 7.843, 2.716], [-1.04, 2.603, 2.627], [-4.031, 7.784, 2.627], [4.942, 2.603, 2.627], [1.951, 7.784, 2.627], [3.378, 0.077, 2.687], [0.387, 5.258, 2.687], [9.361, 0.077, 2.687], [6.369, 5.258, 2.687], [0.505, 3.472, 3.111], [-2.486, 8.653, 3.111], [6.487, 3.472, 3.111], [3.496, 8.653, 3.111], [-0.15, 0.395, 4.472], [-3.141, 5.576, 4.472], [5.833, 0.395, 4.472], [2.842, 5.576, 4.472], [0.05, 3.676, 4.914], [-2.941, 8.857, 4.914], [6.032, 3.676, 4.914], [3.041, 8.857, 4.914], [4.325, 1.218, 5.158], [1.334, 6.399, 5.158], [10.308, 1.218, 5.158], [7.316, 6.399, 5.158], [1.334, 1.229, 5.211], [-1.658, 6.41, 5.211], [7.316, 1.229, 5.211], [4.325, 6.41, 5.211], [2.772, 3.872, 5.252], [-0.219, 9.053, 5.252], [8.754, 3.872, 5.252], [5.763, 9.053, 5.252], [2.842, 2.11, 5.836], [-0.149, 7.291, 5.836], [8.824, 2.11, 5.836], [5.833, 7.291, 5.836], [-0.259, 3.754, 6.743], [-3.237, 8.935, 6.744], [5.723, 3.756, 6.742], [2.745, 8.936, 6.744], [2.714, 1.813, 7.67], [-0.138, 7.007, 7.678], [8.695, 1.814, 7.671], [5.844, 7.006, 7.678], [-1.744, 4.647, 7.386], [-4.737, 9.892, 7.29], [4.238, 4.648, 7.386], [1.244, 9.893, 7.29], [1.259, 4.695, 7.285], [-1.731, 9.809, 7.382], [7.242, 4.696, 7.284], [4.251, 9.809, 7.382], [-0.246, 2.038, 7.463], [-3.216, 7.219, 7.466], [5.736, 2.039, 7.464], [2.766, 7.22, 7.466], [11.702, 0.305, 8.119], [8.743, 5.485, 8.118], [5.719, 0.307, 8.118], [2.759, 5.486, 8.117], [2.623, 1.303, 9.476], [-0.093, 6.493, 9.484], [8.604, 1.306, 9.477], [5.887, 6.49, 9.483], [6.083, 9.283, 9.388], [8.413, 4.093, 9.387], [0.1, 9.285, 9.388], [2.436, 4.092, 9.386], [1.108, 2.212, 9.99], [-1.593, 7.488, 9.905], [7.088, 2.212, 9.99], [4.389, 7.488, 9.905], [10.102, 2.3, 9.909], [7.409, 7.399, 9.989], [4.12, 2.297, 9.911], [1.429, 7.403, 9.989], [-3.334, 9.865, 9.902], [-0.123, 4.689, 9.9], [2.648, 9.867, 9.902], [5.854, 4.687, 9.901], [-0.369, 3.041, 10.61], [-3.082, 8.222, 10.619], [5.611, 3.04, 10.613], [2.903, 8.226, 10.62]], "held_atoms": [0, 1, 2, 3, 4, 5, 6, 7, 8, 9, 10, 11, 12, 13, 14, 15, 16, 17, 18, 19, 20, 21, 22, 23, 24, 25, 26, 27, 28, 29, 30, 31, 32, 33, 34, 35, 36, 37, 38, 39, 40, 41, 42, 43, 44, 45, 46, 47], "kicked_atoms": [73], "direction_of_the_kick": [0, 0, 1], "moves_of_over_0.2_Å_by_the_end_of_the_trial_at_7.456_eV": {"Cu 53": [0.02, 0.02, 0.45], "O 73": [0.07, 0.05, 4.28], "Cu 78": [-0.06, -0.18, -0.12], "Cu 81": [0.4, -0.23, 0.27], "Cu 87": [-0.43, -0.25, 0.27], "Cu 89": [0.05, 0.54, 0.17], "O 92": [0.02, 0.31, -0.3], "O 93": [0.23, -0.16, -0.39], "O 95": [-0.21, -0.19, -0.38]}}, "run_times": ["r²SCAN relaxation in VASP (96 atoms): 1,807 s on 16 vCPUs (AMD EPYC).", "single point in VASP (r²SCAN), 6 runs (95 to 96 atoms): 198 to 2,201 s each on 16 vCPUs (AMD EPYC, Intel Xeon).", "single points of a free atom or molecule in VASP, in several spin states (r²SCAN) (1 atoms): 37 s on 16 vCPUs (AMD EPYC).", "a leg of a r²SCAN trajectory in VASP, 15 runs (96 atoms): 4,534 to 11,001 s each on 16 vCPUs (AMD EPYC, Intel Xeon).", "single points in VASP (r²SCAN, r²SCAN+rVV10, PBEsol, RPBE), 2 runs (95 to 96 atoms): 738 to 773 s each on 16 vCPUs (AMD EPYC, Intel Xeon).", "single points of a free atom or molecule in VASP, in several spin states (r²SCAN, r²SCAN+rVV10, PBEsol, RPBE) (1 atoms): 45 s on 16 vCPUs (AMD EPYC).", "r²SCAN single point in VASP, with Bader's charges by critic2 (96 atoms): 511 s on 16 vCPUs (AMD EPYC).", "single points in VASP (r²SCAN, HSE06), 2 runs (95 to 96 atoms): 1,438 to 1,920 s each on 16 vCPUs (AMD EPYC).", "single points of a free atom or molecule in VASP, in several spin states (r²SCAN, HSE06) (1 atoms): 55 s on 16 vCPUs (AMD EPYC)."]}